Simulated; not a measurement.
{"fragment": "AlCl2F", "formula": "AlCl2F", "face": "NiAl(100)", "about": "Part of a network of reactions for the thermal atomic layer deposition of NiAl on itself. The slab was cut from the crystal at rev-vdW-DF2's lattice (a = 2.881 Å), and is 8.6 Å thick, with its lowest 57% of atoms held and Al outermost. In rev-vdW-DF2 its surface energy is 26% above that of the lowest face that was tried, (110), at chemical potentials midway between those of the film's equilibria with its two neighbouring solids. In rev-vdW-DF2's tests of this slab with Cl, CO and an adatom, a finer k-mesh than the energies' moved an energy of adsorption by up to 0.02 eV (1.4%), a wider cell (where the site was the same) by 0.007 eV (0.4%), and more held layers by 0.03 eV (1.9%), where the percentages are of those energies' mean size.", "method": "Plane-wave PAW DFT. rev-vdW-DF2 made the structures and vibrations, from starts that learned potentials proposed, and r²SCAN+rVV10, optB88-vdW and RPBE are single points on those structures. optB88-vdW is close kin to rev-vdW-DF2, so their agreement shows little, and RPBE has no dispersion, so it binds large fragments too weakly. A star marks what is adsorbed. Each fragment is alone in its cell on a clean face, where a film that grows is crowded and rough. Energies are electronic, with no zero-point energy unless they say so. The slab is Al48Ni36, with its lowest 48 atoms held, in a cell of 1.00 nm² by 25 Å, with a dipole correction. Its k-mesh is 2×2 shifted for structures and 3×3 shifted for energies, which are extrapolated from a Gaussian smearing of 0.2 eV. Each energy had a search for lower electronic states. rev-vdW-DF2's also tested for a magnet, and the other methods have spin only where it found one. Free molecules and solids were relaxed in rev-vdW-DF2 too, in cells and meshes of their own, and each method has one cutoff for them and the slab. Atoms count as bonded within 1.22 times the sum of their covalent radii plus 0.1 Å, and hollows of different stacking aren't told apart. Wavenumbers are with the slab held still, so by the reduced mass the stretch of a bond to one of its atoms is too low, by up to about half where that atom is much the lighter.", "search": "The learned potential PET-MAD relaxed 112 starts, which were made by docking it at random sites. It then tried 64 changes to the lowest. Another learned potential relaxed 144 more starts. DFT relaxed 5 of the proposed structures.", "known_errors": ["Against 9 binding energies of H, O and small molecules on Ru, Rh and Ir, derived from measurements, the mean absolute error was 0.33 eV (29% of the mean size) in rev-vdW-DF2, 0.49 (43%) in r²SCAN+rVV10, 0.33 (29%) in optB88-vdW and 0.29 (25%) in RPBE. In rev-vdW-DF2, all of them were too strong. RPBE's error is mostly that of NH₃ and two alkanes, which it binds too weakly or not at all. In rev-vdW-DF2, 7 differences between them of over 0.2 eV (0.61 on average) were 25% off, and 100% had the right sign. So rev-vdW-DF2 missed our pass mark (0.2 eV and 25%, with differences under 50% off and 85% right in sign). Trends between faces are barely tested. No measured case had a halogen, a precursor or a large ligand, or was on Mo or a compound.", "In all 26 whole reactions that were checked against tabulated enthalpies (of metal halides, carbonyls and RuO₄), all four methods put the way from the gaseous precursor to the film too far uphill, by a mean 1.6 to 1.9 eV a molecule (47% to 57% of the mean size). Their spread doesn't show this error, and how it's shared among the steps is unknown.", "A random 75 early fragments were searched again, about three times as hard and from another seed. In rev-vdW-DF2 that found a state over 0.1 eV lower (3% of a mean formation energy) in 6 of them, by at most 0.8 eV. The larger ones among them had had about 50 to 65 starts on PET-MAD, where later ones have 112."], "first_starts_that_became_something_else_on_PET-MAD": {"AlClF* + Cl*": 21, "AlCl2* + F*": 1}, "adsorption_energy_eV": {"reaction": "AlCl2F(g) → AlCl2F*", "rev-vdW-DF2": -2.74, "r²SCAN+rVV10": -2.99, "optB88-vdW": -2.82, "RPBE": -1.98, "range": "1.01 eV, 38% of their mean size (0.25 eV without RPBE)", "signs": "agree"}, "formation_energy_eV": {"reaction": "Al(solid) + 2 HCl(g) + HF(g) → AlCl2F* + 1.5 H2(g)", "rev-vdW-DF2": -5.99, "r²SCAN+rVV10": -6.35, "optB88-vdW": -6.37, "RPBE": -5.09, "range": "1.28 eV, 22% of their mean size (0.38 eV without RPBE)", "signs": "agree"}, "desorption": {"about": "Whole, by detailed balance with an ideal gas, assuming that every collision sticks with no barrier, on 15 sites a nm². It may react sooner. The adsorbate's atoms vibrate harmonically on a rigid slab, with imaginary modes and those under 50 cm⁻¹ raised to that, which understates the entropy of what is loosely bound.", "°C": [200, 300, 400], "rev-vdW-DF2_zero_point_change_on_adsorbing_eV": 0.01, "free_energy_of_adsorption_at_10_Pa_eV": {"rev-vdW-DF2": [-1.44, -1.18, -0.92], "r²SCAN+rVV10": [-1.69, -1.43, -1.17], "optB88-vdW": [-1.52, -1.26, -1.01], "RPBE": [-0.68, -0.42, -0.17]}, "log10_rate_constant_per_s": {"rev-vdW-DF2": [-11.5, -6.6, -3.1], "r²SCAN+rVV10": [-14.1, -8.7, -5.0], "optB88-vdW": [-12.3, -7.3, -3.7], "RPBE": [-3.4, 0.1, 2.6], "range": [10.7, 8.8, 7.6], "range_without_RPBE": [2.6, 2.1, 1.9]}}, "in_rev-vdW-DF2": {"bonded": "Al to 2 Al; Cl to 1 Al; F to 1 Al", "bonds_to_the_slab_Å": {"Al1–Al(s)": [2.51, 3.11], "Cl3–Al(s)": [2.36], "F4–Al(s)": [1.86]}, "own_bonds_Å": {"Al1–Cl2": 2.11, "Al1–Cl3": 2.38, "Al1–F4": 1.87}, "bader_charge_e": -1.41, "bader_charges_e": {"Al1": 1.24, "Cl2": -0.8, "Cl3": -0.88, "F4": -0.97}, "work_function_eV": {"clean": 4.22, "with_it": 4.88}, "largest_move_of_a_slab_atom_Å": 0.14, "wavenumbers_cm-1": "50 57 70 100 148 163 189 198 295 368 416 538", "poses_and_their_eV_above_it_on_the_structures_mesh": [["Al to 2 Al; Cl to 1 Al; F to 1 Al", 0.0], ["Al to 1 Al; Cl to 1 Al (×2)", 0.04], ["Al to 2 Al; Cl to 1 Al; F to 1 Al", 0.08], ["Al to 2 Al; Cl to 1 Al (×2)", 0.31], ["Al to 4 Al and 1 Ni; Cl to 1 Al (×2); F to 1 Al", 0.35]], "structure_Å": "Al1 0.00 0.00 2.35; Cl2 -0.26 -0.56 4.37; Cl3 1.60 1.75 2.37; F4 -1.59 0.87 1.88; Al(s) -1.93 0.83 0.05; Al(s) 0.46 -0.87 0.04; Al(s) 1.97 1.63 0.04"}, "run_times": ["a search for a fragment's poses with the learned potential PET-MAD (88 atoms): 348 s on 16 vCPUs (AMD EPYC).", "relaxations with a learned potential, and not DFT (88 atoms): 13 s on one shared H100.", "rev-vdW-DF2 relaxation of a slab, 6 runs (84 to 88 atoms): 41 to 79 s each on 16 vCPUs (AMD EPYC, Intel Xeon).", "rev-vdW-DF2 single point on a slab, with a search for lower electronic states, 4 runs (84 to 88 atoms): 25 to 516 s each on 16 vCPUs (AMD EPYC, Intel Xeon).", "r²SCAN+rVV10 single point on a slab, with a search for lower electronic states, 2 runs (84 to 88 atoms): 214 to 268 s each on 16 vCPUs (Intel Xeon).", "optB88-vdW single point on a slab, with a search for lower electronic states, 2 runs (84 to 88 atoms): 37 to 71 s each on 16 vCPUs (AMD EPYC, Intel Xeon).", "RPBE single point on a slab, with a search for lower electronic states, 2 runs (84 to 88 atoms): 33 to 58 s each on 16 vCPUs (AMD EPYC, Intel Xeon).", "rev-vdW-DF2 force constants of an adsorbate by finite differences in the DFT code (88 atoms): 275 s on 16 vCPUs (AMD EPYC)."]}